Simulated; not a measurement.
{"formula": "AgCuInGaTe4", "space_group": "I-4", "property": "shifts of the vibrations at Γ with pressure", "method": {"name": "harmonic modes at Γ, from force constants by displacements in r²SCAN+rVV10, in cells with 2% less and more volume, with the shape and atoms relaxed", "program": "The DFT code, with our own scripts for the modes and their slopes", "known_error": "In our tests on 14 insulators without moments, half of 62 measured slopes, all under 10 cm⁻¹ per GPa, were met within 0.4, and nine in ten within 1.1."}, "notes": ["A Grüneisen parameter is −d ln ν/d ln V, and a slope is that times the frequency over the bulk modulus, both at zero pressure and 0 K.", "Under 50 cm⁻¹ neither a Grüneisen parameter nor a slope counts as a value, since a small error in the forces can change them much.", "In our tests, two codes' Grüneisen parameters differed by up to 0.15 for lines above 170 cm⁻¹, and mostly by up to 0.4 for those from 90 to 150, and none under 90 was compared. For a line near 90 cm⁻¹ that pressure softens fast, they were −5.9 and −4.4.", "Polar modes are taken at their transverse frequencies.", "The values leave out spin–orbit coupling.", "The remaining notes are on the crystal's structure and ground state.", "r²SCAN+rVV10 puts Cu's and Ag's filled d levels too high, so such a compound's gap is typically 0.6 to 1.1 eV too narrow, and can close.", "With spin–orbit coupling a gap in r²SCAN+rVV10 is usually too narrow, so it needn't be nearer the real one than the gap without."], "values": {"highest_mode_slope_cm-1_per_GPa": 6.2, "highest_mode_gruneisen_parameter": 1.56, "least_gruneisen_parameter_of_modes_from_50_cm-1": -0.7, "modes": [{"frequency_cm-1": 38, "symmetry": "E", "allowed_in": "Raman and infrared", "gruneisen_parameter": null, "slope_cm-1_per_GPa": null, "kinetic_energy_and_motion": "Te 44%, Ag 33%"}, {"frequency_cm-1": 55, "symmetry": "B", "allowed_in": "Raman and infrared", "gruneisen_parameter": -0.2, "slope_cm-1_per_GPa": -0.2, "kinetic_energy_and_motion": "Ag 40%, Te 33%"}, {"frequency_cm-1": 65, "symmetry": "B", "allowed_in": "Raman and infrared", "gruneisen_parameter": -0.2, "slope_cm-1_per_GPa": -0.3, "kinetic_energy_and_motion": "Te 42%, In 23%, Cu 21%"}, {"frequency_cm-1": 66, "symmetry": "E", "allowed_in": "Raman and infrared", "gruneisen_parameter": -0.7, "slope_cm-1_per_GPa": -0.8, "kinetic_energy_and_motion": "Te 52%, Ga 18%"}, {"frequency_cm-1": 122, "symmetry": "E", "allowed_in": "Raman and infrared", "gruneisen_parameter": 2.2, "slope_cm-1_per_GPa": 5.4, "kinetic_energy_and_motion": "Ag 48%, Te 24%, Cu 18%"}, {"frequency_cm-1": 128, "symmetry": "A", "allowed_in": "Raman", "gruneisen_parameter": 1.6, "slope_cm-1_per_GPa": 3.9, "kinetic_energy_and_motion": "Te 100%"}, {"frequency_cm-1": 130, "symmetry": "A", "allowed_in": "Raman", "gruneisen_parameter": 1.6, "slope_cm-1_per_GPa": 4.2, "kinetic_energy_and_motion": "Te 100%"}, {"frequency_cm-1": 133, "symmetry": "B", "allowed_in": "Raman and infrared", "gruneisen_parameter": 1.8, "slope_cm-1_per_GPa": 4.7, "kinetic_energy_and_motion": "Te 48%, Ag 35%"}, {"frequency_cm-1": 142, "symmetry": "A", "allowed_in": "Raman", "gruneisen_parameter": 1.6, "slope_cm-1_per_GPa": 4.4, "kinetic_energy_and_motion": "Te 100%"}, {"frequency_cm-1": 157, "symmetry": "B", "allowed_in": "Raman and infrared", "gruneisen_parameter": 1.8, "slope_cm-1_per_GPa": 5.5, "kinetic_energy_and_motion": "Cu 40%, In 31%, Te 28%; stretches Cu–Te"}, {"frequency_cm-1": 159, "symmetry": "E", "allowed_in": "Raman and infrared", "gruneisen_parameter": 2.4, "slope_cm-1_per_GPa": 7.4, "kinetic_energy_and_motion": "Cu 43%, Te 41%; stretches Cu–Te"}, {"frequency_cm-1": 170, "symmetry": "E", "allowed_in": "Raman and infrared", "gruneisen_parameter": 1.77, "slope_cm-1_per_GPa": 5.9, "kinetic_energy_and_motion": "Te 48%, In 43%"}, {"frequency_cm-1": 173, "symmetry": "B", "allowed_in": "Raman and infrared", "gruneisen_parameter": 2.14, "slope_cm-1_per_GPa": 7.3, "kinetic_energy_and_motion": "Te 59%, Cu 24%, In 17%; stretches Cu–Te"}, {"frequency_cm-1": 200, "symmetry": "E", "allowed_in": "Raman and infrared", "gruneisen_parameter": 1.56, "slope_cm-1_per_GPa": 6.1, "kinetic_energy_and_motion": "Ga 67%, Te 32%; stretches Ga–Te"}, {"frequency_cm-1": 204, "symmetry": "B", "allowed_in": "Raman and infrared", "gruneisen_parameter": 1.56, "slope_cm-1_per_GPa": 6.2, "kinetic_energy_and_motion": "Ga 66%, Te 32%; stretches Ga–Te"}], "bulk_modulus_GPa": 51, "percent_change_of_axes_for_1_percent_of_volume": {"a": 0.33, "c": 0.35}}, "structure": {"cell": {"a": 6.256, "c": 12.25}, "sites": [["Ag", "2a", 0, 0, 0], ["Cu", "2c", 0, 0.5, 0.25], ["In", "2d", 0, 0.5, 0.75], ["Ga", "2b", 0, 0, 0.5], ["Te", "8g", 0.2241, 0.2581, 0.3744]], "relaxed_in": "r²SCAN+rVV10", "starting_structure": "a calculated one from the Materials Project"}, "ground_state": {"method": "r²SCAN+rVV10", "program": "dft", "energy_above_hull_meV_per_atom": 5, "magnetic_order": "none"}, "notes_on_the_results": {"notes": ["A separate calculation of its harmonic spectrum, by frozen waves, found no imaginary mode at its own wavevectors."]}, "run_times": {"this_property": ["r²SCAN+rVV10 relaxation in a fixed cell, 5 runs (8 atoms, 144 k-points): from 8 s (1 step) to 15 s (3 steps) on 16 vCPUs (AMD EPYC), summing to 51 s.", "r²SCAN+rVV10 finite-difference Γ-point phonons with their ground state, 4 runs (8 atoms): from 96 s (144 k-points) to 7.4 min (800 k-points) on 16 vCPUs (AMD EPYC), summing to 23 min.", "Together these used 6.3 vCPU-hours."]}}